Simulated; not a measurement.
{"what": "Modifying a surface, as before an etch: added F, on bare Cu(111)", "coverage": "6 F atoms in the cell, which is 9.1 per nm², or 1/2 for each (1×1) cell of the unreconstructed face", "series": "The coverage changes, through 1, 3, 4, 6, 9, 12 and 18 in the cell.", "method": "Plane-wave PAW DFT in our DFT code, with a smooth cutoff centred on 570 eV, a shifted 4×4 mesh, a dipole correction, and Gaussian smearing of 0.2 eV, extrapolated to zero. Slabs and gases were relaxed in r²SCAN+rVV10. RPBE and rev-vdW-DF2 are single points on the r²SCAN+rVV10 structures and lattice, and of those only rev-vdW-DF2 has dispersion. The cell keeps the untreated lattice, so a modified layer can be strained. Energies have no zero-point, thermal or spin–orbit terms, and none is a barrier. Each slab's energy had a search for lower electronic states, spin-polarised ones included. Each gas is the lowest of a few shapes, in each functional's own lowest spin, which needn't be the measured ground state.", "starting_surface": "Cu₆₀, over 65.9 Å². The slab was cut from the bulk crystal, with 5 atomic layers. The lowest 2 are held at the bulk's places.", "search": "Basin hopping with short anneals, on the learned potentials PET-MAD-XS and PET-MAD-S (1.6), which have no spin, tried 11,097 structures, with the added atoms on the surface, in its bonds and beneath it. The lowest structures on like materials, at a lower coverage (repeated at other sites) and with other added elements were also tried here, first on a learned potential. The surface's own atoms could move, but none was added or lost. A structure didn't count if a molecule had come off, if two like added atoms had bonded, if one lay among the held atoms, or if it stood over 6 Å above the starting top. DFT calculated 17 of them and relaxed 14, with PET-MAD-S choosing the optimiser's steps. DFT ranked them without spin, apart from the few that had a search for lower states, and then tried 4 of the others again with spin. The lowest in this cell needn't be the real surface's form, nor one that it can reach.", "known_errors": "This kind's check against measurements passed for structures, and missed for energies and levels. In r²SCAN+rVV10, 25 bond lengths of adatoms on metals, Si and Ge were off by a mean 1.3% (0.03 Å), and the commonest site was right in all 30 layers, though for I on Ni(100) the lowest structure was a rebuilt one, and not the measured overlayer. It overbound H, O, Cl and I on metals by a mean 12% of the bond to the free atom (0.41 eV in 14 cases, against a mark of 8%), and by 28% in the four with a halogen. On those 14, rev-vdW-DF2 erred by 12% and RPBE by 5%. They take the lowest calculated coverage, which can be below the measured one. In r²SCAN+rVV10, eight changes of a work function, ionisation energy or electron affinity were off by a mean 38% (0.51 eV, against a mark of 25%), and 11 of 12 measured signs were right. The largest error was 87% (2.6 eV), for O on diamond, where the search found a rebuilt layer that the real surface needn't have. Against nine measured enthalpies of reactions among main-group gases, the bare electronic energies were off by a mean 2% (0.16 eV) in r²SCAN+rVV10, 8% in RPBE, 5% in rev-vdW-DF2 and 2% in HSE06. Against four of tungsten's fluorides, which also lack spin–orbit coupling, r²SCAN+rVV10 overbound by a mean 7% (0.9 eV). Removal energies haven't been checked against measurements, and aren't etch rates. They can jump by several eV between coverages, with how well the hole heals. Of about 1,600 whose remaining atoms another calculation also reached, a fifth were over 10% lower with the rest in its lowest known form. RPBE's removal energies can be far below the others'. In one test each on Si, TiN and HfO₂, relaxing the slabs in RPBE at its own volume raised them by 1, 5 and 19% (up to 0.65 eV), which closed under a fifth of that difference. A second search, twice as hard and from another seed, ended over 0.05 eV a cell above or below the first in 3 of 78 plain overlayers, and in 33 of 76 rebuilt layers. Those 33 differed by a median 3% of the mean reaction energy (0.04 eV), and four by over 10%. On the same structures and one k-point, VASP differed from our DFT code by a mean 0.7% in both 173 reaction energies (0.01 eV) and 100 removal energies (0.03 eV).", "lowest_structure_in_r²SCAN+rVV10": "The added atoms lie on the surface, and break none of its back bonds.", "reaction_energies_eV (negative is downhill)": [{"reaction": "1/2 F₂(g) → F(surface)", "mean_from_the_starting_surface": {"r²SCAN+rVV10": -3.1, "RPBE": -2.35, "rev-vdW-DF2": -2.72}, "methods_on_its_sign": "they agree", "mean_from_4_to_6_in_the_cell": {"r²SCAN+rVV10": -2.92, "RPBE": -2.15, "rev-vdW-DF2": -2.55}}, {"reaction": "F(g) → F(surface)", "mean_from_the_starting_surface": {"r²SCAN+rVV10": -3.96, "RPBE": -3.32, "rev-vdW-DF2": -3.9}, "methods_on_its_sign": "they agree"}, {"reaction": "HF(g) → F(surface) + 1/2 H₂(g)", "mean_from_the_starting_surface": {"r²SCAN+rVV10": -0.28, "RPBE": 0.35, "rev-vdW-DF2": -0.01}, "methods_on_its_sign": "they disagree"}], "taking_off_an_atom": {"about": "The energy to take one atom of the surface into the gas, alone or with ligands from within 5 Å. PET-MAD-S ranked up to 12 unlike atoms that have enough within that reach, mostly with only their own and the nearest others, and DFT relaxed what the easiest of those left behind. That had no further search, so each value is an upper bound on its reaction's energy in this cell. A lone atom was taken from a modified site. Bonds and moves are net changes, since a like atom can drop into the hole. Only these products were tried.", "from_this_surface": [{"leaves_as": "Cu(g)", "its_unpaired_electrons_in_r²SCAN+rVV10": 1, "energy_eV": {"r²SCAN+rVV10": 4.49, "RPBE": 3.04, "rev-vdW-DF2": 3.8}, "methods_on_the_sign": "they agree", "bonds_cut": {"Cu–Cu": 9, "Cu–F": 1}, "atoms_tried": 4, "largest_move_of_the_rest_Å": 0.6}, {"leaves_as": "CuF(g)", "its_unpaired_electrons_in_r²SCAN+rVV10": 0, "energy_eV": {"r²SCAN+rVV10": 4.02, "RPBE": 2.17, "rev-vdW-DF2": 3.18}, "methods_on_the_sign": "they agree", "bonds_cut": {"Cu–Cu": 9, "Cu–F": 2}, "its_ligands": "It had 1 of its 1 ligand already.", "atoms_tried": 4, "largest_move_of_the_rest_Å": 0.11}, {"leaves_as": "CuF₂(g)", "its_unpaired_electrons_in_r²SCAN+rVV10": 1, "energy_eV": {"r²SCAN+rVV10": 3.92, "RPBE": 1.82, "rev-vdW-DF2": 3.13}, "methods_on_the_sign": "they agree", "bonds_cut": {"Cu–Cu": 9, "Cu–F": 5}, "its_ligands": "It had 1 of its 2 ligands, and took 1 from other atoms.", "atoms_tried": 4, "largest_move_of_the_rest_Å": 0.24, "with_the_rest_in_its_lowest_known_form": {"about": "Another calculation reached a lower structure of the remaining atoms, by taking Cu off the surface with added F (4 in the cell). Getting there from this one may take several hops, which weren't calculated.", "energy_eV": {"r²SCAN+rVV10": 3.72, "RPBE": 1.56, "rev-vdW-DF2": 2.91}}}], "from_the_starting_surface": [{"leaves_as": "Cu(g)", "its_unpaired_electrons_in_r²SCAN+rVV10": 1, "energy_eV": {"r²SCAN+rVV10": 5.08, "RPBE": 3.77, "rev-vdW-DF2": 4.41}, "methods_on_the_sign": "they agree", "bonds_cut": {"Cu–Cu": 9}, "atoms_tried": 1, "largest_move_of_the_rest_Å": 0.04}]}, "the_modified_layer": {"about": "All in r²SCAN+rVV10, as means over each group. For the surface's own atoms, two numbers are the values before and after the modification. Bonds are judged by distance. A back bond joins two of the starting surface's atoms, other than H and terminal groups, and counts as broken once it's 25% longer or another atom has gone into it. ICOHP (more negative for a stronger covalent bond, and not a bond energy) and the bond order ICOBI come from our DFT code's own, still provisional projection, and compare only between bonds of the same elements. Bader's charges are left out where their basins are in doubt. Löwdin's depend on the projection, and show only trends.", "added_atoms": [{"atoms": "4 F, bonded to 3 Cu, in an fcc hollow", "height_over_those_Å": 1.37, "Bader_charge_e": -0.68, "Löwdin_charge_e": -0.64, "F–Cu": {"length_Å": 2.028, "range_Å": [1.96, 2.1], "ICOHP_eV": -1.17, "ICOBI": 0.12}}, {"atoms": "2 F, bonded to 3 Cu, in an hcp hollow", "height_over_those_Å": 1.43, "Bader_charge_e": -0.68, "Löwdin_charge_e": -0.64, "F–Cu": {"length_Å": 2.047, "range_Å": [1.95, 2.1], "ICOHP_eV": -1.11, "ICOBI": 0.12}}], "lowest_and_highest_added_atom_over_the_starting_top_Å": [1.39, 1.42], "mean_distance_to_the_nearest_like_added_atom_Å": {"F": 2.83}, "the_surface's_atoms": [{"atoms": "6 Cu, bonded to 1 F of the added atoms", "rise_Å": -0.05, "Bader_charge_e": [-0.03, 0.25], "change_of_Löwdin_charge_e": 0.24, "back_bonds_an_atom": {"before": 9.0, "kept": 9.0}, "kept_back_bonds": {"to": "Cu", "length_Å": [2.513, 2.501], "ICOHP_eV": [-0.86, -0.8], "ICOBI": [0.123, 0.114]}}, {"atoms": "6 Cu, bonded to 2 F of the added atoms", "rise_Å": 0.04, "Bader_charge_e": [-0.03, 0.38], "change_of_Löwdin_charge_e": 0.34, "back_bonds_an_atom": {"before": 9.0, "kept": 9.0}, "kept_back_bonds": {"to": "Cu", "length_Å": [2.513, 2.521], "ICOHP_eV": [-0.86, -0.74], "ICOBI": [0.123, 0.108]}}], "broken_back_bonds_in_the_cell": 0}, "levels_eV": {"work_function_before_and_after": {"r²SCAN+rVV10": [4.95, 6.84], "RPBE": [4.66, 6.47], "rev-vdW-DF2": [5.06, 6.9]}, "its_change": {"r²SCAN+rVV10": 1.9, "RPBE": 1.81, "rev-vdW-DF2": 1.84}}, "other_structures": {"others_that_r²SCAN+rVV10_relaxed_to_within_0.01_to_0.2_eV_a_cell": 7, "some_with_other_sites_or_bonds (which needn't be the next lowest)": [{"r²SCAN+rVV10_energy_above_this_one_eV_a_cell": 0.08, "added_atoms": "6 F bonded to 3 Cu. Broken bonds of the surface's own: 24. New ones: 24."}, {"r²SCAN+rVV10_energy_above_this_one_eV_a_cell": 0.55, "added_atoms": "6 F bonded to 3 Cu, in an fcc hollow. Broken bonds of the surface's own: 0."}]}, "structure": {"about": "Relaxed in r²SCAN+rVV10, in Cartesian Å, and without its 36 deepest atoms.", "cell": [[8.721, 0.0, 0.0], [-4.36, 7.553, 0.0], [0.0, 0.0, 28.0]], "added": ["F 5.19 3.58 11.62", "F 3.01 7.35 11.62", "F 2.19 3.97 11.59", "F 4.37 0.19 11.59", "F -2.36 6.38 11.59", "F -0.18 2.60 11.59"], "others": ["Cu -0.71 6.25 10.29", "Cu 1.47 2.48 10.29", "Cu 3.65 3.78 10.21", "Cu 5.83 0.00 10.21", "Cu 5.79 5.01 10.21", "Cu 7.97 1.24 10.21", "Cu 1.42 5.06 10.15", "Cu 3.60 1.28 10.15", "Cu -0.75 3.80 10.15", "Cu 1.43 0.03 10.15", "Cu 3.64 6.26 10.13", "Cu 5.82 2.49 10.13", "Cu 2.89 2.51 8.19", "Cu 0.71 6.29 8.19", "Cu -1.45 5.04 8.19", "Cu 0.73 1.26 8.19", "Cu 7.25 0.00 8.16", "Cu 5.07 3.78 8.16", "Cu -1.46 7.55 8.14", "Cu 0.72 3.77 8.14", "Cu 2.91 5.02 8.14", "Cu 5.09 1.25 8.14", "Cu 5.08 6.28 8.14", "Cu 7.26 2.50 8.14"]}, "run_times": ["r²SCAN+rVV10 relaxation of the starting surface in our DFT code, with other functionals' single points (60 atoms): 831 s on 16 vCPUs (AMD EPYC).", "r²SCAN+rVV10 relaxations of a gas in our DFT code, with other functionals' single points, 7 runs (1 to 3 atoms): 29 to 1,851 s each on 8 vCPUs (AMD EPYC, Intel Xeon).", "relaxations with the treatment undone, on the learned potential PET-MAD-S (1.6): 25 s on 32 vCPUs (Intel Xeon 6975P-C).", "r²SCAN+rVV10 relaxations of the surfaces that products leave behind, in our DFT code, with other functionals' single points, 2 runs (59 to 64 atoms): 465 to 1,937 s each on 32 vCPUs (AMD EPYC).", "basin hopping on the learned potentials PET-MAD-XS and PET-MAD-S (1.6), 2 runs (66 atoms): 635 to 892 s each on 16 vCPUs (AMD EPYC).", "r²SCAN+rVV10 relaxations of a coverage's candidates in our DFT code, with other functionals' single points, 3 runs (66 atoms): 980 to 3,660 s each on 32 vCPUs (AMD EPYC, AMD EPYC 9755, Intel Xeon).", "relaxations with a learned potential, and not DFT, 3 runs (66 atoms): 1 to 2 s each on one shared H100."]}